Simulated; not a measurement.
{"material": "Pm-3m TiRe(100) on Pa-3 PdAs₂(100)", "family": "joints between two conductors", "design": {"substrate": "PdAs2", "film": "TiRe", "fit": 1}, "method": "One abrupt interface between two stoichiometric slabs in vacuum, at 0 K, with the film strained to the substrate. Indices are on the axes of each space group's standard setting. Each crystal was relaxed beforehand in r²SCAN+rVV10 in VASP. The learned potential PET-MAD ranked its faces and endings, and with D3 chose the arrangement, and but for magnetic metals and some other magnets set the film's thinning and inner displacements and each slab's far face, which DFT holds as they are. r²SCAN+rVV10 in our DFT code (PAW, 480 eV, dipole correction) relaxed up to 6 Å on each side of the interface, and the same atoms of each slab alone, for up to three pairs of endings. The values are those of the pair with the highest work of separation less the cost of its two cuts, which is the potential's less what the bare slabs gain in DFT.", "check_against_measurements": {"summary": "The works were compared with published values for 30 pairs. The 6 pairs of solid elements, whose values rest on estimated surface energies, were 0.27 J/m² off (root mean square), but the 24 of a metal on a carbide, nitride or boride, mostly measured as liquid drops and then raised by 28% (the median by which the solid metals' calculated surface energies exceed their liquids' measured surface tensions), were 1.3 J/m² too high on average, and their differences hardly beat predicting none (1.15 against 1.26 J/m²). The work functions of 41 faces, nearly all of elements, were 0.31 eV off, and 0.11 eV too low on average. Works between other compounds, and the distance, are unchecked. About a fifth of the library was added after this comparison: most of its magnets, ordered alloys and semimetals, every crystal of over 24 atoms, and those with Pr, Nd or a noble gas.", "properties": {"work of separation": {"bar": "missed, with an error in a change of 1.18 J/m², against a bar of 0.45 and 1.44 for predicting no change", "least_change_taken_as_resolved": "1.45 J/m²"}, "contact potential": {"bar": "missed, with an error in a change of 0.41 eV, against a bar of 0.30 and 0.82 for predicting no change", "least_change_taken_as_resolved": "0.45 eV"}}}, "warnings": ["Nothing tests how far the two crystals would react in time, or whether this interface could be grown. Other faces, endings or oxygen contents can give very different values."], "substrate": {"formula": "PdAs2", "space_group": "Pa-3", "lattice_lengths_A": [6.01, 6.01, 6.01], "face": "(100)", "cells_in_the_ending": 1, "outer_planes_before_relaxing": "As₂, Pd₂ at 0.7 Å, As₂ at 1.4 Å", "on_the_relaxed_bare_face": "each element's outermost atom lies at a depth of 0.0 Å for As and 0.8 Å for Pd", "bare_work_function_eV": 5.16}, "film": {"formula": "TiRe", "space_group": "Pm-3m", "lattice_lengths_A": [3.097, 3.097, 3.097], "face": "(100)", "cells_in_the_ending": 1, "outer_planes_before_relaxing": "Re, Ti at 1.5 Å", "on_the_relaxed_bare_face": "each element's outermost atom lies at a depth of 0.0 Å for Re and 1.6 Å for Ti", "note": "The lattice lengths are the unstrained crystal's, and the bare levels the strained film's.", "bare_work_function_eV": 4.75}, "fit": "4 cells of TiRe(100) on 1 of PdAs₂(100), with [001] along [010], in 36.1 Å² and 56 atoms; the film is strained by −3.0% and −3.0% in the plane and +3.2% along its normal", "values": {"work_of_separation_J_per_m2": 3.77, "shortest_distance_across_A": 2.4, "contact_potential_eV": -0.42}, "standard_errors": {}, "definitions": {"work_of_separation_J_per_m2": "The energy to part the interface into two relaxed slabs, with the film still strained.", "shortest_distance_across_A": "The shortest distance between an atom of the substrate and one of the film.", "contact_potential_eV": "The film's work function less the substrate's, on the bare faces that join."}, "search": ["the learned potential PET-MAD, with D3's dispersion, relaxed 32 placings of 2 pairs of endings, and has a work of separation of 4.26 J/m² for this one", "PdAs₂ ends, before relaxing and in one cell of its face, in As₂, Pd₂ at 0.7 Å, As₂ at 1.4 Å", "TiRe ends, before relaxing and in one cell of its face, in Re, Ti at 1.5 Å"], "other_endings": ["in the same DFT with TiRe ending in Ti, Re at 1.5 Å, which ranks 0.94 J/m² behind: contact potential −1.38 eV and work of separation 3.08 J/m², with a bare work function of 3.79 eV for TiRe and Ti–As nearest across (its joined cell's furthest atom, of As, moved 0.44 Å)"], "bonding": "shortest distance across 2.40 Å (Re–As, the film's atom first); contacts within 1.17 times their covalent radii and 0.7 Å of both atoms' shortest: Re–As 27.7 per nm² at 2.40–3.04 Å, Re–Pd 22.1 per nm² at 2.86–3.00 Å, Ti–As 5.5 per nm² at 2.91 Å", "structure": {"cell_A": [[6.01, 0.0, 0.0], [0.0, 6.01, 0.0], [0.0, 0.0, 36.0]], "symbols": "As As Pd Pd As As As As Pd Pd As As As As Pd Pd As As As As Pd Pd As As Ti Re Ti Re Ti Re Ti Re Ti Re Ti Re Ti Re Ti Re Ti Re Ti Re Ti Re Ti Re Ti Re Ti Re Ti Re Ti Re", "substrate_atoms": 24, "positions_from_the_learned_potential_A": [[3.78, 3.87, 6.57], [5.23, 0.87, 6.57], [5.96, 3.07, 7.32], [3.05, 0.06, 7.33], [2.32, 2.39, 7.8], [0.68, 5.4, 7.8], [3.71, 5.3, 9.56], [5.3, 2.3, 9.56], [0.01, 6.0, 10.23], [3.0, 3.0, 10.23], [2.3, 0.7, 10.91], [0.71, 3.71, 10.91], [3.66, 3.68, 12.55], [5.36, 0.68, 12.55], [6.0, 3.03, 13.21], [3.01, 0.02, 13.2], [2.26, 2.3, 14.03], [0.74, 5.31, 14.02], [3.92, 5.05, 15.33], [5.1, 2.05, 15.33], [0.0, 0.01, 16.4], [3.01, 3.01, 16.4], [2.88, 0.21, 17.13], [0.12, 3.21, 17.14], [3.01, 3.11, 29.43], [4.51, 1.6, 27.97], [3.01, 3.11, 26.33], [4.51, 1.6, 24.75], [3.01, 3.11, 23.16], [4.51, 1.61, 21.57], [3.01, 3.1, 19.97], [4.55, 1.6, 18.35], [0.0, 3.11, 29.43], [1.5, 1.6, 27.97], [0.0, 3.11, 26.33], [1.5, 1.6, 24.75], [0.0, 3.11, 23.16], [1.5, 1.61, 21.56], [5.99, 3.12, 20.04], [1.46, 1.62, 18.44], [3.01, 0.1, 29.43], [4.51, 4.61, 27.97], [3.01, 0.1, 26.33], [4.51, 4.61, 24.75], [3.01, 0.11, 23.16], [4.51, 4.61, 21.56], [3.03, 0.12, 20.04], [4.47, 4.61, 18.35], [0.0, 0.1, 29.43], [1.5, 4.61, 27.97], [0.0, 0.1, 26.33], [1.5, 4.61, 24.75], [0.0, 0.1, 23.16], [1.51, 4.61, 21.56], [6.01, 0.1, 19.97], [1.55, 4.62, 18.44]], "relaxed_positions_A": [[3.78, 3.87, 6.57], [5.23, 0.87, 6.57], [5.96, 3.07, 7.32], [3.05, 0.06, 7.33], [2.32, 2.39, 7.8], [0.68, 5.4, 7.8], [3.71, 5.3, 9.56], [5.3, 2.3, 9.56], [0.01, 6.0, 10.23], [3.0, 3.0, 10.23], [2.3, 0.7, 10.91], [0.71, 3.71, 10.91], [3.65, 3.66, 12.55], [5.37, 0.66, 12.55], [6.0, 3.0, 13.19], [3.02, -0.0, 13.2], [2.26, 2.27, 14.0], [0.75, 5.28, 14.0], [3.92, 5.03, 15.34], [5.1, 2.02, 15.34], [0.04, -0.03, 16.38], [2.97, 2.98, 16.38], [2.86, 0.23, 17.09], [0.15, 3.24, 17.09], [3.01, 3.12, 29.42], [4.51, 1.62, 27.96], [3.01, 3.12, 26.32], [4.51, 1.62, 24.74], [3.01, 3.12, 23.15], [4.51, 1.62, 21.55], [3.01, 3.11, 19.98], [4.57, 1.6, 18.3], [0.0, 3.12, 29.42], [1.5, 1.62, 27.96], [0.0, 3.12, 26.32], [1.5, 1.62, 24.74], [0.0, 3.12, 23.15], [1.5, 1.62, 21.55], [5.98, 3.13, 20.0], [1.44, 1.63, 18.44], [3.01, 0.12, 29.42], [4.51, 4.62, 27.96], [3.01, 0.12, 26.32], [4.51, 4.62, 24.74], [3.0, 0.11, 23.15], [4.51, 4.62, 21.55], [3.03, 0.13, 20.0], [4.45, 4.61, 18.3], [0.0, 0.12, 29.42], [1.5, 4.62, 27.96], [0.0, 0.12, 26.32], [1.5, 4.62, 24.74], [0.0, 0.11, 23.15], [1.51, 4.63, 21.55], [6.0, 0.1, 19.98], [1.56, 4.64, 18.44]], "largest_force_eV_per_A": 0.023}, "run_times": ["structure search with the learned potential PET-MAD and D3 (56 atoms): 102 s on 16 vCPUs (Intel Xeon).", "r²SCAN+rVV10 relaxation of a slab in our DFT code, 5 runs (24 to 56 atoms): 21 to 282 s each on 16 vCPUs (AMD EPYC).", "r²SCAN+rVV10 single point of a slab in our DFT code, 5 runs (24 to 56 atoms): 18 to 214 s each on 16 vCPUs (AMD EPYC, Intel Xeon)."]}